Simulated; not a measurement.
{"series": "Hf0.5Zr0.5O2 with 2 Sr on cation sites and 2 anion vacancies, in a cell of 32 formula units, as a (111) film", "what_changes": "the strain", "about": "These values are gathered from the members' own records, and the series may have further members that aren't given here. A pair of members is compared in the methods that have both. The methods disagree on it if two put it in opposite orders, each by more than any stated margin, and it's otherwise too close to tell if one is within that margin. Signs are counted likewise. A percentage is null where the mean size is within the margin. Agreement between methods doesn't show that they're right.", "quantities": [{"quantity": "the monoclinic (P2₁/c) phase's energy over that of the polar phase in the film's named orientation, in meV per formula unit"}, {"quantity": "the tetragonal (P4₂/nmc) phase's energy over that of the polar phase in the film's named orientation, in meV per formula unit"}, {"quantity": "the best-oriented polar phase's energy over that of the polar phase in the film's named orientation, in meV per formula unit"}, {"quantity": "the polar phase's gap, in eV", "methods_and_checks": ["DFT, from structures that the learned potential PET-MAD proposed. Each semilocal functional has its own relaxations, and any other method is a single point on those of r²SCAN+rVV10. A film is a bulk cell, strained from its own composition's stress-free polar phase. The gap counts a defect's level. The nearest checks against measurements follow. The HSE06 gap, against a film of Hf0.5Zr0.5O2: 6% too high on 1 value (mark 10%). This met our marks."], "agreement": {"margin": 0.03, "all methods": {"on_each_pair's_order": {"agree": 1, "disagree": 0, "too_close_to_tell": 2}}, "r²SCAN against r²SCAN+rVV10": {"on_each_pair's_order": {"agree": 1, "disagree": 0, "too_close_to_tell": 2}, "mean_difference": 0.1, "mean_absolute_difference_as_percent_of_the_mean_size": 2.4}, "PBEsol against r²SCAN+rVV10": {"on_each_pair's_order": {"agree": 1, "disagree": 0, "too_close_to_tell": 2}, "mean_difference": -0.4, "mean_absolute_difference_as_percent_of_the_mean_size": 9.8}, "LDA against r²SCAN+rVV10": {"on_each_pair's_order": {"agree": 2, "disagree": 0, "too_close_to_tell": 1}, "mean_difference": -0.483, "mean_absolute_difference_as_percent_of_the_mean_size": 11.8}, "HSE06 against r²SCAN+rVV10": {"on_each_pair's_order": {"agree": 2, "disagree": 0, "too_close_to_tell": 1}, "mean_difference": 1.11, "mean_absolute_difference_as_percent_of_the_mean_size": 27.1}}}, {"quantity": "the barrier to uniform reversal across the cation planes, in meV per formula unit"}, {"quantity": "the barrier on the lowest free path found, in meV per formula unit"}, {"quantity": "the polarisation that reverses across the cation planes, in μC/cm²", "methods_and_checks": ["DFT, from structures that the learned potential PET-MAD proposed. Each semilocal functional has its own relaxations, and any other method is a single point on those of r²SCAN+rVV10. A film is a bulk cell, strained from its own composition's stress-free polar phase. The nearest checks against measurements follow, for r²SCAN+rVV10. The polarisation by the tetragonal route, against spontaneous ones inferred from Y-doped HfO2 films: 12% off on 3 values (mark 20%). This met our marks. That polarisation, against √3 times the remanent one of (111) HfO2 films with Ce, Y or Zr: 2.1 times as large on 5 values (mark 20%); the changes are 46% off; 2 of 2 go the right way. This missed our marks. A remanent value counts only the part of a film that is polar and switches."], "agreement": {"margin": 0.3, "all methods": {"on_each_pair's_order": {"agree": 2, "disagree": 0, "too_close_to_tell": 1}}, "r²SCAN against r²SCAN+rVV10": {"on_each_pair's_order": {"agree": 2, "disagree": 0, "too_close_to_tell": 1}, "mean_difference": 3.3, "mean_absolute_difference_as_percent_of_the_mean_size": 5.2}, "PBEsol against r²SCAN+rVV10": {"on_each_pair's_order": {"agree": 2, "disagree": 0, "too_close_to_tell": 1}, "mean_difference": 0.567, "mean_absolute_difference_as_percent_of_the_mean_size": 0.9}, "LDA against r²SCAN+rVV10": {"on_each_pair's_order": {"agree": 2, "disagree": 0, "too_close_to_tell": 1}, "mean_difference": 0.6, "mean_absolute_difference_as_percent_of_the_mean_size": 1.1}}}]}